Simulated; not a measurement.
{"formula": "Ti3VSe8", "space_group": "R-3m", "property": "Bader charges", "method": {"name": "r²SCAN+rVV10, with Bader's analysis of the density", "program": "our DFT code", "known_error": "In our tests on over 100 crystals, our DFT code's and VASP's mean charges of an element differed by 0.01 e in the median, and by about 0.3 e at most, in perchlorates, where our DFT code's match a calculation with all the electrons."}, "notes": ["A Bader charge is not an oxidation state: in a salt it's usually smaller, and in an alloy it also counts how the atoms share the space.", "Our own script averages the atoms' charges, and gives any maximum of the density on a bond between two like atoms of a non-metal or metalloid to those atoms.", "Electrons between the atoms, as in an electride, count as an atom's unless the density has a maximum there.", "The remaining notes are on the crystal's structure and ground state.", "Without a U, r²SCAN+rVV10 can turn an insulating sulfide or selenide with moments into a metal, as r²SCAN did GaV₄S₈ in our tests, though most such metals had no gap in HSE06 either.", "r²SCAN+rVV10 can give a metal moments that are too large, or that the real one lacks, and can choose the wrong order."], "caution": "The crystal's structure or ground state is in some doubt; see the notes after the results.", "values": {"mean_charges_e": {"Ti": 1.7, "V": 1.43, "Se": -0.81}, "mean_basin_volumes_Å3": {"Ti": 9.4, "V": 9.9, "Se": 28.6}}, "structure": {"cell": {"a": 6.999, "c": 18.908}, "sites": [["Ti", "9d", 0.5, 0, 0.5], ["V", "3b", 0, 0, 0.5], ["Se", "6c", 0, 0, 0.2486], ["Se", "18h", 0.1654, 0.8346, 0.581]], "relaxed_in": "r²SCAN+rVV10", "starting_structure": "a calculated one from the Alexandria database"}, "ground_state": {"method": "r²SCAN+rVV10", "program": "our DFT code", "energy_above_hull_meV_per_atom": 22, "magnetic_order": "antiferromagnetic", "kind_of_order_is_decided_in_this_method": false}, "notes_on_the_results": {"notes": ["The remaining notes are on the crystal's structure and ground state.", "The magnetic order is undecided, since the lowest states are too close to rank with confidence."]}, "run_times": {"this_property": ["Our DFT code, r²SCAN+rVV10 single point with Bader charges (24 atoms, 256 k-points, spin-polarised): 97 s on 16 vCPUs (AMD EPYC)."]}}